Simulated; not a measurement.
{"formula": "Na2CrHf2Te6", "space_group": "C2/m", "property": "plasma frequency and Fermi velocity", "method": {"name": "r²SCAN+rVV10", "program": "The DFT code and BoltzTraP2 26.3.1", "known_error": "In our tests on 28 metals, its plasma frequencies missed the measured ones by 13% in the median and were mostly too high, most of all in the magnets Fe and FeSn, at 1.7 and 2.6 times the measured."}, "notes": ["BoltzTraP2 interpolated the bands from 504 irreducible k-points. The sums over the Fermi surface are at 300 K, without spin–orbit coupling. The plasma frequency is Drude's, unscreened. All electrons are taken to have one mean free path λ, which isn't calculated. Correlations that make electrons heavier are left out.", "These are the figures of the magnetic order that is given, and can change much with that order.", "The remaining notes are on the crystal's structure and ground state.", "r²SCAN+rVV10 can give a metal moments that are too large, or that the real one lacks, and can choose the wrong order.", "r²SCAN puts the magnetic metals Cr, Fe and Co too low in energy beside many of their compounds, so this crystal's energy above the hull may be too high."], "caution": "Some of these results are doubtful; see the notes after them.", "values": {"plasma_frequency_eV": 0.67, "rms_fermi_velocity_1e5_m_per_s": 2.16, "resistivity_times_mean_free_path_1e-16_ohm_m2": 267, "lowest_plasma_frequency_eV": 0.37, "highest_plasma_frequency_eV": 0.88, "resistivity_times_mean_free_path_along_best_axis_1e-16_ohm_m2": 167, "resistivity_times_mean_free_path_along_worst_axis_1e-16_ohm_m2": 687, "spin_polarisation_of_current_percent": 15}, "structure": {"cell": {"a": 7.055, "b": 12.297, "c": 7.84, "beta": 107.57}, "sites": [["Na", "4g", 0, 0.164, 0], ["Cr", "2c", 0, 0, 0.5], ["Hf", "4h", 0, 0.327, 0.5], ["Te", "4i", 0.2559, 0, 0.2884], ["Te", "8j", 0.2485, 0.1635, 0.7257]], "relaxed_in": "r²SCAN+rVV10", "starting_structure": "a calculated one from the Alexandria database"}, "ground_state": {"method": "r²SCAN+rVV10", "program": "dft", "energy_above_hull_meV_per_atom": 38, "magnetic_order": "ferromagnetic", "kind_of_order_is_decided_in_this_method": false}, "notes_on_the_results": {"notes": ["The plasma frequency is 0.88 eV at 2° from a, 0.65 along b and 0.37 at 2° from the normal to the ab plane, with a root mean square of 0.67.", "The resistivity times λ is 167 × 10⁻¹⁶ Ω m² at 2° from a, 263 along b and 687 at 2° from the normal to the ab plane, with a harmonic mean of 267.", "The mean plasma frequency is 0.50 eV for the majority spin and 0.43 eV for the minority spin, which add in squares. In these sums the two spins have 0.05 and 0.05 states per eV and atom, with root-mean-square velocities of 2.34 and 1.96 × 10⁵ m/s. With one relaxation time, the current's spin polarisation is 15%, in favour of the majority spin.", "In this method it has few carriers, whose number rests on a slight overlap of the bands, so these figures are only rough.", "The remaining notes are on the crystal's structure and ground state.", "The magnetic order is undecided, since the lowest states are too close to rank with confidence.", "The ground state's bands, in r²SCAN+rVV10, touch or overlap only slightly, and that functional can close a real gap."]}, "run_times": {"this_property": ["r²SCAN+rVV10 single point with band energies, 5 runs (11 atoms, 288 k-points, spin-polarised): from 52 s (bands at 214 k-points) to 1.9 min (bands at 320 k-points) on 16 vCPUs (Intel Xeon), summing to 7.3 min.", "BoltzTraP2, band interpolation and Boltzmann transport, 3 runs (11 atoms, 7 bands): from 2 s (214 irreducible k-points) to 5 s (504 irreducible k-points) on 4 vCPUs (AMD EPYC), summing to 10 s.", "Together these used 2.0 vCPU-hours."]}}